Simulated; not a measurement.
{"formula": "C7H4IN", "space_group": "P2_1/c", "property": "band gap", "method": {"name": "HSE06, without phonons or spin–orbit coupling, but for the values that name the coupling", "program": "dft", "known_error": ""}, "notes": ["The change that spin–orbit coupling makes to the gap is from HSE06 made self-consistent with it.", "Coordinates of k are in the reciprocal axes of the conventional cell."], "values": {"band_gap_eV": 3.94, "gap_type": "indirect", "valence_top_at": "zone-boundary point k = (0.5, 0, 0)", "conduction_bottom_at": "Γ", "least_direct_gap_eV": 3.98, "least_direct_gap_at": "zone-boundary point k = (0.5, 0, 0)", "band_gap_with_spin_orbit_eV": 3.87, "least_direct_gap_with_spin_orbit_eV": 3.92}, "structure": {"cell": {"a": 7.704, "b": 4.121, "c": 22.537, "beta": 107.22}, "sites": [["C", "4e", 0.0033, 0.0662, 0.4216], ["C", "4e", 0.0338, 0.7266, 0.8327], ["C", "4e", 0.0723, 0.1204, 0.6308], ["C", "4e", 0.1883, 0.1447, 0.4378], ["C", "4e", 0.217, 0.6447, 0.8493], ["C", "4e", 0.266, 0.1671, 0.9921], ["C", "4e", 0.2976, 0.0399, 0.4017], ["H", "4e", 0.0265, 0.1259, 0.2081], ["H", "4e", 0.08, 0.655, 0.0508], ["H", "4e", 0.2148, 0.1851, 0.6433], ["H", "4e", 0.4399, 0.1053, 0.4148], ["N", "4e", 0.326, 0.015, 0.0367], ["I", "4e", 0.3751, 0.6852, 0.2942]], "relaxed_in": "r²SCAN+rVV10", "starting_structure": "a measured one from the Crystallography Open Database"}, "ground_state": {"method": "r²SCAN+rVV10", "program": "dft", "energy_above_hull_meV_per_atom": 377, "band_gap_eV": 3.19, "band_gap_with_spin_orbit_eV": 3.13, "magnetic_order": "none"}, "run_times": {"this_property": ["HSE06 single point with band energies (52 atoms, 15 k-points, bands at 7 k-points): 28 s on 32 vCPUs (Intel Xeon).", "HSE06 single point with band energies (52 atoms, 8 k-points, bands at 1 k-point): 32 s on 16 vCPUs (Intel Xeon).", "HSE06+SOC single point with band energies (52 atoms, 8 k-points, bands at 1 k-point): 4.5 min on 32 vCPUs (Intel Xeon).", "Together these used 2.8 vCPU-hours."]}}